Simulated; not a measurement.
{"step": "Si2H6* → SiH3SiH2* + H*", "covered_by": "PF3*, 7 in the cell, or 4.4 a nm²", "face": "IrSi(011)", "about": "Part of a network of reactions for the thermal atomic layer deposition of IrSi on itself. The slab was cut from the crystal at rev-vdW-DF2's lattice (a = 5.556, b = 3.295, c = 6.265 Å), and is 7.4 Å thick, with its lowest 50% of atoms held and Si outermost. In rev-vdW-DF2 it had the lowest surface energy, by only 1 to 3%, of 38 endings of 9 low-index faces that aren't polar, each in its smallest cell, at chemical potentials midway between those of the film's equilibria with its two neighbouring solids. In rev-vdW-DF2's tests of this slab with Cl, CO and an adatom, a finer k-mesh than the energies' moved an energy of adsorption by up to 0.03 eV (1.6%), and more held layers by 0.07 eV (4.1%), where the percentages are of those energies' mean size.", "method": "Plane-wave PAW DFT in our DFT code. rev-vdW-DF2 made the structures and vibrations, from starts that learned potentials proposed, and r²SCAN+rVV10, optB88-vdW and RPBE are single points on those structures. optB88-vdW is close kin to rev-vdW-DF2, so their agreement shows little. RPBE has no dispersion, so it binds large fragments too weakly, to the slab and to each other. A star marks what is adsorbed. Energies are electronic, with no zero-point energy unless they say so. PET-MAD ran with D3 dispersion. The slab is Ir48Si48, with its lowest 48 atoms held, in a cell of 1.57 nm² by 27.5 Å, with a dipole correction. Its k-mesh is 2×2 shifted for structures and 2×2 shifted for energies, which are extrapolated from a Gaussian smearing of 0.2 eV. Each energy had a search for lower electronic states. rev-vdW-DF2's also tested for a magnet, and the other methods have spin only where it found one. In a bond or a structure the slab's atoms are marked (s) and the layer's (l), and z is from the slab's highest atom under the layer alone. Atoms count as bonded within 1.22 times the sum of their covalent radii plus 0.1 Å, and hollows of different stacking aren't told apart. Wavenumbers are with the slab held still, so by the reduced mass the stretch of a bond to one of its atoms is too low, by up to about half where that atom is much the lighter. The layer is held still too, so the stretch of a heavy atom's bond to one of its light atoms can be several times too low. The layer's copies are spectators, and whatever the equation names is added to them. Every structure has that same count, which stay whole on the slab but are arranged anew, and its energy is taken against the layer alone, as its own search arranged it, which needn't be the lowest way. What is added can squeeze the spectators into the rest of a small cell, which can cost more than on a wide face at this coverage. Only a metal atom that is added, bare or in a complex, may bond to spectators, and not if one of its ligands is their like. Any other bond to one counts as another species, and so as another step. Whether such a layer would form, or last at a process's temperature, isn't tested here. Each reactant and product is at its lowest found, in a cell of its own with the whole layer. But Si2H6* was sought by landing the free molecule, so a lower form may lie behind a barrier. A path may pass through such a form, and the values still count from the given one.", "the_layer_alone_in_rev-vdW-DF2": {"copies_by_their_bonds": {"P to 1 Ir": 7}}, "search": "The learned potential PET-MAD began 18 scans and 40 guesses with the bonds half made, tried tops in 64 further arrangements of the spectators, and refined the lowest. DFT tried 2 of its lowest paths, and a lower one may exist. Moves between sites, of the spectators too, are taken to be faster than the step.", "known_errors": ["Against 15 barriers of small molecules on Ru, Rh, Ir and NiAl, derived from measurements (three are those of functionals that match molecular beams, one of them RPBE), the mean absolute error was 0.41 eV (46% of the mean size) in rev-vdW-DF2, 0.50 (55%) in r²SCAN+rVV10, 0.35 (39%) in optB88-vdW and 0.16 (18%) in RPBE. On average rev-vdW-DF2 put the 7 from the gas 0.56 eV (77%) too low, the 5 splittings on the surface 0.29 eV (31%) too low and the 3 recombinations 0.28 eV (22%) too high. In rev-vdW-DF2, 29 differences between them of over 0.2 eV (0.87 on average) were 58% off, and 86% had the right sign. So rev-vdW-DF2 missed our pass mark (0.2 eV and 25%, with differences under 50% off and 85% right in sign). RPBE met it. Trends between faces are barely tested. No measured case had a halogen, a precursor or a large ligand, or was on Mo or a silicide.", "That check is of clean faces. Among spectators only two values were checked, water's binding among O on Ru and CO's barrier to burning among O on Rh (with 0.44 of a layer, against the measured 0.5), and the mean absolute error was 0.18 eV (20% of the mean size) in rev-vdW-DF2, 0.33 (37%) in r²SCAN+rVV10, 0.18 (21%) in optB88-vdW and 0.27 (30%) in RPBE. These are too few for a pass.", "A lower arrangement may exist. A fragment that is no step's reactant has seldom had such a start.", "Of 161 random states and tops on covered faces, a search twice as long from another seed found one lower by over 0.1 eV for 29 (18%), by 1.12 eV at most, and only a higher one for 25. It found one for 1 of the 2 that had none.", "In 14 random cases with no spin in the narrower cells, VASP's r²SCAN+rVV10 gave the saddles' heights over their two ends within 0.008 eV of this program's on average (1.0% of their mean size), and 0.04 eV at worst."], "outcome": "The top is a saddle that was converged on DFT's forces, with a negative curvature along its mode. DFT relaxations from its two sides gave the structures before and after it. Those could stop at 0.05 eV/Å, so either may be a shelf and no true minimum.", "top_above_the_reactants_eV": {"covered": {"rev-vdW-DF2": 0.15, "r²SCAN+rVV10": 0.05, "optB88-vdW": 0.26, "RPBE": 0.76, "range": "0.71 eV, 233% of their mean size (0.21 eV without RPBE)"}, "clean": {"r²SCAN+rVV10": 0.14, "optB88-vdW": 0.3, "RPBE": 0.34}}, "top_above_the_free_molecule_eV": {"covered": {"rev-vdW-DF2": -0.18, "r²SCAN+rVV10": -0.31, "optB88-vdW": -0.22, "RPBE": 0.94, "range": "1.25 eV, 303% of their mean size (0.13 eV without RPBE)", "signs": "differ, but only by RPBE's"}, "clean": {"r²SCAN+rVV10": -0.39, "optB88-vdW": -0.16, "RPBE": 0.64}}, "top_above_the_products_eV": {"covered": {"rev-vdW-DF2": 0.74, "r²SCAN+rVV10": 1.1, "optB88-vdW": 0.55, "RPBE": -0.09, "range": "1.19 eV, 192% of their mean size (0.55 eV without RPBE)"}}, "reaction_energy_eV": {"covered": {"rev-vdW-DF2": -0.59, "r²SCAN+rVV10": -1.05, "optB88-vdW": -0.29, "RPBE": 0.85, "range": "1.90 eV, 273% of their mean size (0.76 eV without RPBE)", "signs": "differ, but only by RPBE's"}}, "rise_of_the_top_from_the_clean_face_eV": {"r²SCAN+rVV10": 0.08, "optB88-vdW": -0.06, "RPBE": 0.3, "signs": "differ"}, "rates": {"about": "By transition-state theory, at kT/h over the highest in free energy of the top and the two sides, with no tunnelling, diffusion or count of equivalent paths. Where two fragments meet, a constant is per site, and is to be multiplied by both coverages. The adsorbate's atoms vibrate harmonically on a rigid slab, with imaginary modes and those under 50 cm⁻¹ raised to that, which understates the entropy of what is loosely bound. They leave out the layer's own vibrations and the entropy of its arrangements.", "°C": [200, 300, 400], "forward": {"rev-vdW-DF2_zero_point_change_to_the_top_eV": 0.0, "rev-vdW-DF2_prefactor_over_the_top_at_300_°C_per_s": "6.9e+10", "log10_rate_constant_per_s": {"rev-vdW-DF2": [9.3, 9.5, 9.7], "r²SCAN+rVV10": [10.4, 10.4, 10.4], "optB88-vdW": [8.1, 8.6, 8.9], "RPBE": [0.1, 1.7, 2.8], "range": [10.3, 8.7, 7.6], "range_without_RPBE": [2.3, 1.8, 1.5]}}, "backward": {"rev-vdW-DF2_zero_point_change_to_the_top_eV": -0.05, "rev-vdW-DF2_prefactor_over_the_top_at_300_°C_per_s": "2.2e+14", "log10_rate_constant_per_s": {"rev-vdW-DF2": [6.9, 8.3, 9.3], "r²SCAN+rVV10": [3.1, 5.1, 6.6], "optB88-vdW": [8.9, 10.0, 10.7], "RPBE": [13.0, 13.1, 13.1], "range": [9.9, 8.0, 6.5], "range_without_RPBE": [5.8, 4.9, 4.1]}}, "from_the_gas": {"about": "Of an ideal gas that is trapped at every collision, and then either leaves or takes this step, on 15 sites a nm². It assumes a free way to where the path begins, which may be a ready hole in the layer, so the real chance may be orders of magnitude lower.", "collisions_per_site_and_s_at_10_Pa": [10000.0, 9300.0, 8600.0], "log10_chance_per_collision_if_the_way_in_is_free": {"rev-vdW-DF2": [-3.0, -3.2, -3.3], "r²SCAN+rVV10": [-1.7, -2.1, -2.3], "optB88-vdW": [-2.6, -2.9, -3.0], "RPBE": [-17.6, -15.5, -13.9], "range": [15.9, 13.4, 11.6], "range_without_RPBE": [1.3, 1.1, 1.0]}}}, "in_rev-vdW-DF2": {"apart": {"Si2H6*": "it lies clear of the slab", "H*": "H to 2 Ir", "SiH3SiH2*": "Si to 2 Ir and 1 Si; H to 1 Si (×2); Si to 1 Ir and 1 Si"}, "along_the_path": {"before": {"eV_against_the_top_on_the_structures_mesh": -0.05, "parting_Si5–H7_Å": 1.49, "bonded": "no bond to the slab"}, "top": {"eV_against_the_top_on_the_structures_mesh": 0.0, "parting_Si5–H7_Å": 1.6, "bonded": "Si to 1 Ir; H to 1 Ir"}, "after": {"eV_against_the_top_on_the_structures_mesh": -0.45, "parting_Si5–H7_Å": 2.69, "bonded": "Si to 1 Ir and 1 Si; H to 1 Si; H to 2 Ir"}}, "at_the_top": {"bonds_to_the_slab_Å": {"Si5–Ir(s)": [2.86], "H7–Ir(s)": [1.88]}, "own_bonds_Å": {"Si1–H2": 1.49, "Si1–H3": 1.49, "Si1–H4": 1.49, "Si1–Si5": 2.37, "Si5–H6": 1.53, "Si5–H7": 1.6, "Si5–H8": 1.48}, "bader_charge_e": 0.18, "bader_charges_e": {"Si1": 2.09, "H2": -0.64, "H3": -0.62, "H4": -0.63, "Si5": 1.74, "H6": -0.63, "H7": -0.51, "H8": -0.62}, "work_function_eV": {"the_layer_alone": 5.32, "with_it": 5.04}, "wavenumbers_cm-1": "8 44 86 157 178 191 394 400 475 488 627 736 777 840 860 912 925 1113 1444 1916 2149 2177 2190 2238", "to_the_nearest_spectators_Å": ["H8–F(l) 2.27", "H6–F(l) 2.33", "H6–F(l) 2.59"], "structure_Å": "Si1 0.00 0.00 4.51; H2 -0.40 1.11 5.43; H3 1.45 -0.31 4.68; H4 -0.84 -1.20 4.77; Si5 -0.40 0.88 2.34; H6 -1.87 0.62 2.01; H7 0.56 0.22 1.23; H8 -0.27 2.35 2.44; Ir(s) 0.13 0.89 -0.47; F(l) -1.67 4.13 2.58; F(l) -3.65 -0.50 3.01; F(l) -3.70 2.32 2.67"}}, "notes": ["Si2H6* is bound differently on the clean face (H to 1 Ir), so the two faces' values are of unlike states.", "Where a top lies below the reactants or the products, the barrier is only the rise to the higher of those.", "In RPBE the reactant lies above the free molecule at this structure, so barriers and rates from that state mean little there."], "doubts": ["The barrier to getting through the layer from the gas has no estimate here, and may be what limits this step.", "Some of these results are doubtful; see the notes after them."], "notes_on_the_results": {"doubts": ["In rev-vdW-DF2 3 of 5 starts of Si2H6* on the clean face didn't stay as they were. The lowest of those became SiH2SiH2* + 2 H*, 1.15 eV below the given state, which may be short-lived.", "On PET-MAD 13 of 40 starts of Si2H6* on the clean face broke up, so it may split as it lands. Its state is only the lowest that stayed whole.", "SiH3SiH2*, with the layer, moves an atom of the slab by about 0.85 Å, so it doesn't simply lie on the face as that was cut.", "On a rigid slab the saddle has no imaginary mode, so its lowest one is left out of the rates."]}, "run_times": ["a search for a fragment's layers with the learned potential PET-MAD (144 atoms): 4,819 s on 16 vCPUs (AMD EPYC).", "anneals by molecular dynamics, and relaxations with a learned potential, and not DFT (124 atoms): 102 s on one shared H100.", "relaxations with a learned potential, and not DFT (124 atoms): 2 s on one shared H100.", "rev-vdW-DF2 relaxation of a slab in our DFT code, 5 runs (124 atoms): 164 to 393 s each on 16 vCPUs (AMD EPYC, Intel Xeon).", "rev-vdW-DF2 single point on a slab in our DFT code, with a search for lower electronic states, 4 runs (124 to 132 atoms): 40 to 1,029 s each on 16 vCPUs (AMD EPYC, Intel Xeon).", "a search for a fragment's poses with the learned potential PET-MAD (104 atoms): 330 s on 16 vCPUs (Intel Xeon).", "a search for a step's saddles with the learned potential PET-MAD, 2 runs (104 to 132 atoms): 2,732 to 2,871 s each on 16 vCPUs (AMD EPYC, Intel Xeon).", "a search for a fragment's poses among spectators with the learned potential PET-MAD (132 atoms): 505 s on 16 vCPUs (AMD EPYC).", "rev-vdW-DF2 search for a saddle and its ends in our DFT code, with the learned potential PET-MAD choosing the steps (132 atoms): 2,716 s on 16 vCPUs (Intel Xeon).", "r²SCAN+rVV10 single point on a slab in our DFT code, with a search for lower electronic states, 2 runs (124 to 132 atoms): 128 to 326 s each on 16 vCPUs (AMD EPYC, Intel Xeon).", "optB88-vdW single point on a slab in our DFT code, with a search for lower electronic states, 2 runs (124 to 132 atoms): 51 to 138 s each on 16 vCPUs (AMD EPYC, Intel Xeon).", "RPBE single point on a slab in our DFT code, with a search for lower electronic states, 2 runs (124 to 132 atoms): 54 to 89 s each on 16 vCPUs (AMD EPYC, Intel Xeon).", "rev-vdW-DF2 force constants of an adsorbate by finite differences in our DFT code, 2 runs (132 atoms): 822 to 1,217 s each on 16 vCPUs (Intel Xeon)."]}